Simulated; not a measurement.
{"formula": "Ag2TeSeS2", "space_group": "Cc", "property": "surface energy and band edges", "of": {"face": "(0 1 0)", "termination": "S, with Ag at 0.19 Å beneath it as cut"}, "method": {"name": "r²SCAN+rVV10 on a slab, with HSE06 for the band edges that are marked so", "program": "dft", "known_error": "In our tests on ten faces, ionisation energies were on average 0.4 eV off in HSE06 and 0.8 in r²SCAN, and up to 1.1 and 1.7 too low (MgO), and seven faces' affinities 0.3 and 0.4 eV off on average, and up to 0.9 and 1.2; the surface energy is untested."}, "notes": ["The cut breaks 4.2 Ag–Se (2.61 Å) and 4.2 Te–S (2.37 Å) bonds per nm², for the two new faces together.", "The slab is bare and stoichiometric. A learned potential (PET-OMat) chose its cut and starting positions, from which r²SCAN+rVV10 relaxed it, with its middle held. A reconstruction may have been missed.", "The values leave out spin–orbit coupling.", "The remaining notes are on the crystal's structure and ground state.", "r²SCAN+rVV10 puts Cu's and Ag's filled d levels too high, so such a compound's gap is typically 0.6 to 1.1 eV too narrow, and can close."], "caution": "Some of these results are doubtful; see the notes after them.", "values": {"surface_energy_J_per_m2": 0.51, "ionisation_energy_eV": 5.63, "electron_affinity_eV": 4.38, "ionisation_energy_hse06_eV": 6.02, "electron_affinity_hse06_eV": 4.14, "gap_at_face_eV": 1.25, "tensile_surface_stress_averaged_over_directions_N_per_m": -0.1, "outer_atoms_move_out_from_slab_middle_A": {"S": -0.06}}, "structure": {"cell": {"a": 6.914, "b": 11.698, "c": 7.615, "beta": 113.77}, "sites": [["Ag", "4a", 0, 0.0663, 0], ["Ag", "4a", 0.0066, 0.2803, 0.4953], ["Te", "4a", 0.0223, 0.4003, 0.9991], ["Se", "4a", 0.2694, 0.116, 0.6681], ["S", "4a", 0.2272, 0.2358, 0.1386], ["S", "4a", 0.2601, 0.4576, 0.698]], "relaxed_in": "r²SCAN+rVV10", "starting_structure": "a calculated one from the Open Quantum Materials Database", "slab": {"atoms": 36, "thickness_A": 17.5, "surface_cell": {"a": 6.91, "b": 7.96, "gamma": 61.1}}}, "ground_state": {"method": "r²SCAN+rVV10", "program": "dft", "energy_above_hull_meV_per_atom": 4, "magnetic_order": "none"}, "notes_on_the_results": {"notes": ["Relaxing forms new Te–S bonds of 2.32 Å in place of severed ones.", "It moves Ag atoms by up to 1.7 Å, so the values are of a face that has rearranged, and may no longer end as it was cut.", "Another cut of this face gives 0.44 J/m²."]}, "run_times": {"this_property": ["The learned potential PET-OMat, first guess at the structure, which DFT may not use (12 atoms): 11 s on 4 vCPUs (Intel Xeon).", "The learned potential PET-OMat, screening and relaxations of candidate slabs, 5 runs (at most 128 atoms): from 63 s (1 face) to 6.3 min (15 faces) on 16 vCPUs (AMD EPYC), summing to 13 min.", "r²SCAN+rVV10 single point, 27 runs: from 13 s (36 atoms, 9 k-points, cell with vacuum) to 7.7 min (120 atoms, 24 k-points, cell with vacuum) on 16 vCPUs (AMD EPYC), summing to 39 min.", "r²SCAN+rVV10 single point, 9 runs: from 16 s (12 atoms, 36 k-points) to 41 s (24 atoms, 9 k-points, cell with vacuum) on 4 vCPUs, summing to 4.3 min.", "r²SCAN+rVV10 relaxation in a fixed cell, 6 runs (cell with vacuum): from 30 s (36 atoms, 9 k-points, 7 steps) to 3.0 min (72 atoms, 6 k-points, 7 steps) on 16 vCPUs (AMD EPYC), summing to 6.1 min.", "r²SCAN+rVV10 single point with band energies, 3 runs (cell with vacuum): from 39 s (36 atoms, 9 k-points, bands at 20 k-points) to 2.8 min (72 atoms, 6 k-points, bands at 17 k-points) on 16 vCPUs (AMD EPYC), summing to 4.4 min.", "r²SCAN+rVV10 single point with band energies, 2 runs (12 atoms, bands at 1 k-point): 12 s (3×3×3 k-mesh) and 21 s (63 k-points) on 4 vCPUs (Intel Xeon).", "HSE06 single point with band energies (12 atoms, 63 k-points, bands at 4 k-points): 42 s on 16 vCPUs (AMD EPYC).", "HSE06 single point, 3 runs (cell with vacuum): from 37 s (24 atoms, 4 k-points) to 81 s (48 atoms, 2 k-points) on 16 vCPUs (AMD EPYC), summing to 2.6 min.", "Together these used 18 vCPU-hours.", "These runs were for 10 cuts of its faces together."]}}